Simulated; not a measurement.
{"formula": "RhAsS", "space_group": "Pca2_1", "property": "surface energy and band edges", "of": {"face": "(1 0 0)", "termination": "AsS, with 2 Rh at 0.66 Å beneath it as cut"}, "method": {"name": "r²SCAN on a slab, with HSE06 for the band edges that are marked so", "program": "dft", "known_error": "In our tests on ten faces, ionisation energies were on average 0.4 eV off in HSE06 and 0.8 in r²SCAN, and up to 1.1 and 1.7 too low (MgO), and seven faces' affinities 0.3 and 0.4 eV off on average, and up to 0.9 and 1.2; the surface energy is untested."}, "notes": ["The band edges are the crystal's own, and leave out the face's states in the gap.", "The cut breaks 5.9 Rh–As (2.44 Å) and 5.9 Rh–S (2.42 Å) bonds per nm², for the two new faces together.", "The slab is bare and stoichiometric. A learned potential (PET-OMat) chose its cut and starting positions, from which r²SCAN relaxed it, with its middle held. A reconstruction may have been missed.", "The remaining notes are on the crystal's structure and ground state.", "The gap in r²SCAN is typically 20 to 30% too narrow, by our tests."], "values": {"surface_energy_J_per_m2": 1.25, "ionisation_energy_eV": 5.74, "electron_affinity_eV": 4.38, "ionisation_energy_hse06_eV": 6.0, "electron_affinity_hse06_eV": 4.14, "gap_at_face_eV": 0.32, "filled_surface_states_above_valence_top_eV": 0.57, "empty_surface_states_below_conduction_bottom_eV": 0.47, "tensile_surface_stress_averaged_over_directions_N_per_m": -0.2, "outer_atoms_move_out_from_slab_middle_A": {"S": -0.05, "As": -0.04}}, "structure": {"cell": {"a": 5.808, "b": 5.818, "c": 5.8}, "sites": [["Rh", "4a", 0.0002, 0.2468, 0], ["As", "4a", 0.1145, 0.634, 0.1146], ["S", "4a", 0.1133, 0.1366, 0.3875]], "relaxed_in": "r²SCAN", "starting_structure": "a calculated one from the Open Quantum Materials Database", "slab": {"atoms": 36, "thickness_A": 17.4, "surface_cell": {"a": 5.8, "b": 5.82, "gamma": 90.0}}}, "ground_state": {"method": "r²SCAN", "program": "dft", "energy_above_hull_meV_per_atom": 0, "magnetic_order": "none"}, "notes_on_the_results": {"notes": ["The band edges in HSE06 rest on its gap for the crystal, of 1.86 eV. In our tests on eight semiconductors of Ru or Ir, HSE06's gaps were 0.3 eV wider than measured on average, and r²SCAN's were the nearer in six."]}, "run_times": {"this_property": ["The learned potential PET-OMat, first guess at the structure, which DFT may not use (12 atoms): 12 s on 4 vCPUs (AMD EPYC).", "The learned potential PET-OMat, screening and relaxations of candidate slabs, 3 runs (at most 128 atoms): from 42 s (1 face) to 4.8 min (12 faces) on 16 vCPUs (AMD EPYC), summing to 6.4 min.", "r²SCAN relaxation in a fixed cell, 7 runs (cell with vacuum): from 31 s (24 atoms, 9 k-points, 4 steps) to 4.1 min (36 atoms, 49 k-points, 4 steps) on 16 vCPUs, summing to 11 min.", "r²SCAN single point, 8 runs: from 14 s (12 atoms, 80 k-points) to 74 s (24 atoms, 25 k-points, cell with vacuum) on 4 vCPUs (AMD EPYC), summing to 5.0 min.", "r²SCAN single point, 7 runs: from 23 s (12 atoms, 1,200 k-points) to 3.9 min (36 atoms, 100 k-points, cell with vacuum) on 16 vCPUs, summing to 10 min.", "r²SCAN single point with band energies, 2 runs (36 atoms, 25 k-points, cell with vacuum): 2.2 min (bands at 38 k-points) and 3.9 min (bands at 28 k-points) on 16 vCPUs.", "r²SCAN single point with band energies, 2 runs (12 atoms, bands at 1 k-point): 7 s (36 k-points) and 14 s (5×5×5 k-mesh) on 4 vCPUs (AMD EPYC).", "HSE06 single point with band energies (12 atoms, 5×5×5 k-mesh, bands at 5 k-points): 1.9 min on 16 vCPUs (AMD EPYC).", "HSE06 single point, 3 runs (24 atoms, cell with vacuum): from 4.1 min (9 k-points) to 9.7 min (16 k-points) on 16 vCPUs, summing to 20 min.", "Together these used 15 vCPU-hours.", "These runs were for 3 cuts of its faces together."]}}